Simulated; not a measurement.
{"formula": "Se3S2", "space_group": "Cc", "property": "band gap under pressure", "method": {"name": "r²SCAN+rVV10, from cells of slightly less and more volume with the shape and atoms relaxed, at 0 K", "program": "dft", "known_error": "In our tests of r²SCAN on nine mostly stiff crystals without moments, the gap's dE/d ln V was on average 1.0 eV from the measured one and its dE/dP 7 meV per GPa, though a soft crystal's error per GPa can be many times that."}, "notes": ["Its molecules, chains or layers are only weakly bound to one another, so the modulus, and any slope per GPa, is rough.", "The remaining notes are on the crystal's structure and ground state.", "The gap in r²SCAN+rVV10 is typically 20 to 30% too narrow, by our tests."], "caution": "Some of these results are doubtful; see the notes after them.", "values": {"gap_slope_with_pressure_meV_per_GPa": 72.9, "gap_slope_with_log_volume_eV": -0.38, "least_direct_gap_slope_with_log_volume_eV": 0.99, "hydrostatic_bulk_modulus_GPa": 5.3}, "structure": {"cell": {"a": 8.909, "b": 13.42, "c": 5.981, "beta": 114.75}, "sites": [["Se", "4a", 0, 0.0622, 0], ["Se", "4a", 0.1406, 0.3355, 0.477], ["Se", "4a", 0.368, 0.1548, 0.9423], ["S", "4a", 0.2218, 0.179, 0.5437], ["S", "4a", 0.3651, 0.4371, 0.1092]], "relaxed_in": "r²SCAN+rVV10", "starting_structure": "a calculated one from the Open Quantum Materials Database"}, "ground_state": {"method": "r²SCAN+rVV10", "program": "dft", "energy_above_hull_meV_per_atom": 121, "band_gap_eV": 1.76, "magnetic_order": "none"}, "notes_on_the_results": {"notes": ["With 2% less and more volume (steps of 0.02 in ln V), and the shape and atoms relaxed, the pressure changes by +0.11 and −0.10 GPa, which is a bulk modulus of 5.3 GPa. Each 1% of volume changes a by −0.19%, b by 0.92% and c by 0.37%, and the angles too.", "The r²SCAN+rVV10 gap changes by +5 meV when squeezed and by −10 meV when stretched, so dE/d ln V is −0.38 eV and dE/dP is 72.9 meV per GPa. The two sides differ, so that slope is rough.", "The least direct gap changes by −19 meV when squeezed and by +20 meV when stretched, so its dE/d ln V is 0.99 eV and its dE/dP is −188.2 meV per GPa.", "A slope of under 1 eV in the volume is within the method's error, so even its sign is unsure.", "The remaining notes are on the crystal's structure and ground state.", "The crystal's relaxation moved far from the starting structure."]}, "run_times": {"this_property": ["r²SCAN+rVV10 relaxation in a fixed cell, 9 runs (10 atoms, 144 k-points): from 13 s (1 step) to 82 s (8 steps) on 16 vCPUs (AMD EPYC), summing to 7.6 min.", "r²SCAN+rVV10 single point with band energies, 3 runs (10 atoms, 36 k-points): from 8 s to 11 s (both of those: bands at 51 k-points) on 16 vCPUs (AMD EPYC), summing to 30 s.", "Together these used 2.2 vCPU-hours."]}}